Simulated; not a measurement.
{"formula": "V4W4Mo3", "space_group": "C2/m", "property": "optical response and colour of a metal", "method": {"name": "r²SCAN", "program": "dft", "known_error": "In our tests on 21 metals, its reflectance near 633 nm missed the measured one by 4 percentage points in the median, but by 19 to 28 in copper, TiN and AuAl₂, and in an earlier test by 38 in VN."}, "notes": ["The spectrum is that of independent particles, without local fields or spin–orbit coupling. The free electrons' damping isn't calculated, but taken as 0.1 eV. The transitions between bands are smeared by 0.1 eV, and their lifetimes, which would smooth peaks and dips, are left out.", "A reflectance is a flat surface's at normal incidence, and the colour is that of its mirror reflection in daylight. They and ε are means over polarisations. The film is free-standing and has that mean ε, and the sunlight is AM1.5G. The sphere is far smaller than the wavelength, and a value for a range is a mean over photon energy.", "The lowest plasmon is taken as the first energy at which ε₁ rises through zero with an ε₂ under 2, or under 5 if that zero is sharp. The strongest peak of energy loss can lie far higher. Over 8 eV ε₁ often grazes zero, so the plasmon can be many eV wide, and another zero could have counted. Its energy hasn't been tested against measurement."], "structure": {"cell": {"a": 27.811, "b": 4.354, "c": 2.704, "beta": 93.88}, "sites": [["V", "4i", 0.1815, 0, 0.4492], ["V", "4i", 0.4555, 0, 0.6467], ["W", "4i", 0.0906, 0, 0.7306], ["W", "4i", 0.2729, 0, 0.182], ["Mo", "2a", 0, 0, 0], ["Mo", "4i", 0.3641, 0, 0.91]], "relaxed_in": "r²SCAN", "starting_structure": "a calculated one from the Alexandria database"}, "values": {"unscreened_plasma_energy_of_free_electrons_eV": 6.07, "least_unscreened_plasma_energy_over_polarisations_eV": 5.51, "polarisation_of_plasmon_and_onset": "in the direction in which the crystal conducts best", "lowest_plasmon_eV": 10.78, "interband_onset_eV": null, "reflectance_percent": {"450 nm": 56, "550 nm": 56, "633 nm": 58, "650 nm": 59}, "permittivity_at_633_nm": {"ε1": -1.3, "ε2": 25}, "interband_ε2": {"0.5 eV": 89, "0.75 eV": 51, "1 eV": 41, "1.25 eV": 39, "1.5 eV": 32, "2 eV": 24, "3 eV": 21, "5 eV": 20}, "plasmonic_quality_−ε1/ε2_at_633_nm": 0.05, "colour_CIELAB": {"L*": 80, "a*": 1, "b*": 1, "C*": 1}, "sunlight_absorbed_by_an_opaque_piece_percent": 35, "daylight_through_a_10_nm_film_percent": 17, "width_of_hyperbolic_range_eV": 0.0, "absorption_of_a_small_sphere_in_water_um2_per_um3": {"400 to 700 nm": 11, "700 to 1350 nm": 3.9}, "mean_interband_ε2_from_800_to_2500_nm": 46}, "ground_state": {"method": "r²SCAN", "program": "dft", "energy_above_hull_meV_per_atom": 12, "magnetic_order": "none"}, "notes_on_the_results": {"notes": ["The free electrons' plasma energy is 6.07 eV (6.9 at 9° from c, 5.7 along b and 5.5 nearly perpendicular to the bc plane). The plasmon is given for light polarised in the direction in which the crystal conducts best. That polarisation's ε₁ first rises through zero at 1.98 eV, but with an ε₂ of 24 that is too damped to count as a plasmon. The lowest zero that is sharp, or has little loss, is the plasmon at 10.78 eV.", "For light polarised in the direction in which the crystal conducts best, the ε₂ of the transitions between bands is already over 1 at 0.3 eV, the lowest energy that is looked at, so no onset is given. A clear window, in which it stays under 1 just above the plasmon, is looked for only where the plasmon lies under 5 eV.", "At 633 nm, depending on the polarisation, the reflectance runs from 57 to 59%, a contrast of 2 points.", "The absorption of a small sphere of it in water has no strong, clear peak between 0.5 and 5 eV, but rises to 25 μm² per μm³ by 5 eV. The sphere's plasmon needs ε₁ near −3.5 and a small ε₂.", "From 2.67 eV to 3.03 eV, ε₁ is negative for one polarisation and positive for another, and that is the widest of several such stretches. But to count as hyperbolic it has to be larger in size than ε₂ in both, and no such range is 0.05 eV wide. Within that stretch it comes nearest at 2.92 eV, where ε is −0.26 + 22i at 21° from a and 1.4 + 22i at 25° from c."]}, "run_times": {"this_property": ["r²SCAN single point with independent-particle optics (11 atoms, 384 k-points, 96-point k-mesh for the optics, 184 bands, k·p interpolation between the k-points): 88 s on 16 vCPUs (AMD EPYC)."]}}